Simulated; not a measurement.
{"formula": "CuIn2Se4", "space_group": "C2/m", "property": "relaxed structure and formation energy", "method": {"name": "r²SCAN+rVV10", "program": "dft"}, "notes": ["A learned potential took the relaxation's first steps, and DFT finished it. No distortion of lower symmetry was looked for, except any that an order of spins or orbitals brings, so the crystal may be unstable against one.", "The hull is built from a list of measured and predicted phases of these elements, in the same method. Most of those were relaxed by a learned potential and then loosely by DFT, which in a few left the potential's cell as it was.", "In our tests the cohesive energies of 22 transition metals missed by 0.4 eV per atom on average, and a compound carries its elements' errors in proportion.", "The states at the Fermi level are averaged over about 0.1 eV.", "A label such as Se1 counts that element's sites, in the structure's order.", "The formation energy is relative to fcc Cu, fcc In and trigonal Se."], "values": {"formation_energy_eV_per_atom": -0.475, "energy_above_hull_meV_per_atom": 74, "cohesive_energy_eV_per_atom": 3.37, "band_gap_eV": 0.0, "states_at_fermi_level_per_eV_per_atom": 0.19, "unenhanced_sommerfeld_coefficient_mJ_per_K2_per_mol_of_atoms": 0.44, "density_g_per_cm3": 6.15, "volume_Å3_per_atom": 23.48, "magnetic_order": "none", "dimensions_of_bonding": 3, "is_polar": false, "nearest_neighbours_Å": {"Cu–Se": 2.5, "In–Se": 2.58}, "neighbours": {"Cu": "6 Se (4 at 2.50 and 2 at 2.92 Å) [CuSe₆ octahedron, uneven bonds, angles 79 to 101°]", "In": "6 Se (4 at 2.58 to 2.67 and 2 at 3.41 Å)", "Se1": "3 In (2 at 2.65 and 1 at 2.67 Å) and 1 Cu at 2.92 Å", "Se2": "2 Cu at 2.50 Å and 3 In (1 at 2.58 and 2 at 3.41 Å)"}, "shortest_distances_of_other_pairs_Å": {"In–In": 3.64, "Cu–Cu": 3.86, "Cu–In": 3.91}, "lowest_mixture_of_other_formulas": [{"formula": "CuIn5Se8", "space_group": "C2", "share_of_atoms": 0.5, "formation_energy_eV_per_atom": -0.638, "structure_is_by_analogy": true}, {"formula": "CuInSe2", "space_group": "I-42d", "share_of_atoms": 0.429, "formation_energy_eV_per_atom": -0.537, "structure_is_from": "the Materials Project"}, {"formula": "Se", "share_of_atoms": 0.071}], "energy_above_that_mixture_meV_per_atom": 74}, "structure": {"cell": {"a": 12.628, "b": 3.86, "c": 6.987, "beta": 105.14}, "sites": [["Cu", "2a", 0, 0, 0], ["In", "4i", 0.3032, 0, 0.3245], ["Se", "4i", 0.1125, 0, 0.4213], ["Se", "4i", 0.3765, 0, 0.0126]], "relaxed_in": "r²SCAN+rVV10", "before_relaxation": {"source": "a calculated one from the Alexandria database", "space_group": "C2/m", "cell": {"a": 12.92, "b": 3.912, "c": 7.216, "beta": 99.7}, "sites": [["Cu", "2a", 0, 0, 0], ["In", "4i", 0.3143, 0, 0.3385], ["Se", "4i", 0.1174, 0, 0.4187], ["Se", "4i", 0.3798, 0, 0.0184]]}}, "notes_on_the_results": {"notes": ["Through its 6 Se, Cu shares faces with 2 In, edges with 2 Cu, and corners with 12 In. Through its 6 Se, In shares a face with 1 Cu, edges with 6 In, and corners with 6 Cu.", "Another structure of this formula, one from the Materials Project in space group I-4, lies 22 meV per atom below the crystal. That structure has a formation energy of −0.497 eV per atom and 25.7 Å³ per atom, and is listed with 7 atoms in its primitive cell. On its own mesh of k-points, that structure's gap is zero in r²SCAN+rVV10.", "No lower state came from starting with parallel or opposed spins."], "on_the_method": {"known_error": "On compounds with a large volume per atom in our tests, it missed measured formation enthalpies by 0.06 eV per atom and volumes by 1.7% on average. Its competing phases and elements may have used any of our builds. Put on one zero, their energies agreed within 0.13 meV per atom in nine of ten, but about one magnetic run in fifty ended in another state."}}, "run_times": {"relaxation_and_ground_state": ["The learned potential PET-MAD, first guess at the structure, which DFT may not use (7 atoms): 12 s on 4 vCPUs (AMD EPYC).", "r²SCAN+rVV10 single point, 5 runs (7 atoms): from 12 s (216 k-points, light settings) to 29 s (60 k-points, spin-polarised) on 4 vCPUs (Intel Xeon), summing to 1.7 min.", "r²SCAN+rVV10 single point, 8 runs: from 8 s (7 atoms, 200 k-points, spin-polarised, light settings) to 17 s (7 atoms, 588 k-points) on 16 vCPUs (Intel Xeon), summing to 1.8 min.", "r²SCAN+rVV10 relaxation (7 atoms, 240 k-points, 9 steps): 38 s on 16 vCPUs (Intel Xeon).", "r²SCAN+rVV10 single point with band energies (7 atoms, 288 k-points, bands at 414 k-points): 42 s on 16 vCPUs (Intel Xeon).", "Together these used 57 vCPU-minutes."]}}